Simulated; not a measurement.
{"formula": "CaMg5S6", "space_group": "C2/m", "property": "effective masses", "method": {"name": "r²SCAN without spin–orbit coupling or phonons, as the bare bands' conductivity masses, averaged over each edge's carriers at 300 K", "program": "The DFT code and BoltzTraP2 26.3.1", "known_error": "In our tests against HSE06 with spin–orbit coupling, r²SCAN's mean masses were 8% off for the electrons of 12 semiconductors and 13% off for the holes of nine, which were mostly too light."}, "notes": ["A carrier's mass is the harmonic mean over directions.", "The distance to the next band is the least at one k-point, among the states within 0.1 eV of the edge.", "Coordinates of k are in the reciprocal axes of the conventional cell.", "The remaining notes are on the crystal's structure and ground state.", "The gap in r²SCAN is typically 20 to 30% too narrow, by our tests."], "structure": {"cell": {"a": 6.482, "b": 11.235, "c": 6.477, "beta": 109.46}, "sites": [["Ca", "2a", 0, 0, 0], ["Mg", "2d", 0, 0.5, 0.5], ["Mg", "4g", 0, 0.3324, 0], ["Mg", "4h", 0, 0.1666, 0.5], ["S", "4i", 0.2592, 0, 0.7395], ["S", "8j", 0.2408, 0.3267, 0.7446]], "relaxed_in": "r²SCAN", "starting_structure": "a calculated one from the Alexandria database"}, "values": {"electron_mass_mₑ": 0.47, "electron_masses_by_direction_mₑ": {"at 4° from the normal to the bc plane": 0.44, "at 4° from c": 0.45, "along b": 0.55}, "electron_density_of_states_mass_mₑ": 0.75, "effective_density_of_conduction_states_at_300_K_per_cm3": 1.6e+19, "conduction_bottom_at": "zone-boundary point k = (0.5, 0.5, −0.5)", "distance_to_the_next_conduction_band_eV": 0.22, "hole_mass_mₑ": 1.1, "hole_masses_by_direction_mₑ": {"at 15° from [101]": 0.93, "at 15° from [10−1]": 1.2, "along b": 1.3}, "hole_density_of_states_mass_mₑ": 1.9, "effective_density_of_valence_states_at_300_K_per_cm3": 6.4e+19, "valence_top_at": "Γ", "distance_to_the_next_valence_band_eV": 0.0}, "ground_state": {"method": "r²SCAN", "program": "dft", "energy_above_hull_meV_per_atom": 22, "magnetic_order": "none"}, "run_times": {"this_property": ["r²SCAN single point with band energies, 5 runs (12 atoms, 36 k-points): from 7 s (bands at 88 k-points) to 25 s (bands at 279 k-points) on 16 vCPUs (AMD EPYC), summing to 67 s.", "BoltzTraP2, band interpolation and Boltzmann transport (12 atoms, 6 bands, 598 irreducible k-points): 12 s on 4 vCPUs (Intel Xeon).", "Together these used 19 vCPU-minutes."]}}